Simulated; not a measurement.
{"formula": "NaAlH4", "space_group": "I4_1/a", "property": "band gap", "method": {"name": "HSE06, without phonons or spin–orbit coupling, but for the values that name the coupling", "program": "dft"}, "notes": ["HSE06's band edges were sought on its k-mesh, at points where the ground state's bands lie at or near their edges, and where its own levels pointed to a narrower gap. So a place that symmetry doesn't fix is usually taken from those bands, and is only rough.", "Coordinates of k are in the reciprocal axes of the conventional cell."], "caution": "The crystal's structure or ground state is in some doubt; see the notes after the results.", "values": {"band_gap_eV": 5.81, "gap_type": "indirect", "valence_top_at": "near k = (0.23, 0.07, 0.01)", "conduction_bottom_at": "near k = (0, 0, 0.34)", "least_direct_gap_eV": 5.96, "least_direct_gap_at": "near k = (0, 0, 0.28)", "band_gap_with_spin_orbit_eV": 5.81}, "structure": {"origin_choice": 2, "cell": {"a": 4.957, "c": 11.052}, "sites": [["Na", "4a", 0, 0.25, 0.125], ["Al", "4b", 0, 0.25, 0.625], ["H", "16f", 0.1403, 0.013, 0.7055]], "relaxed_in": "r²SCAN", "starting_structure": "a measured one from the Crystallography Open Database"}, "ground_state": {"method": "r²SCAN", "program": "dft", "energy_above_hull_meV_per_atom": 0, "band_gap_eV": 5.21, "magnetic_order": "none"}, "notes_on_the_results": {"notes": ["Spin–orbit coupling doesn't change the gap in r²SCAN on this structure, and so is taken not to change HSE06's.", "The remaining notes are on the crystal's structure and ground state.", "Its volume ends 5% smaller than in the measured structure from which it began, which is beyond the usual error.", "Only estimates put some other structures of this formula higher, so one may still be lower. They rest partly on a stored DFT result in the DFT code's r²SCAN, and partly on structures that a learned potential relaxed, and DFT didn't."], "on_the_method": {"known_error": "In our tests on crystals other than halides to which it gave 4 to 6 eV, HSE06 missed 14 measured band gaps by 0.4 eV on average, nearly always too narrow, and 28 edges of absorption by as much, either way."}}, "run_times": {"this_property": ["HSE06 single point with band energies (12 atoms, 4×4×4 k-mesh, bands at 5 k-points): 17 s on 16 vCPUs (AMD EPYC).", "r²SCAN+SOC single point with band energies (12 atoms, 75 k-points, with a search for the band edges over many further k-points): 5 s on 16 vCPUs (AMD EPYC).", "Together these used 5.9 vCPU-minutes.", "Of these, the runs added for a study of the band edges with spin–orbit coupling (methods run: r²SCAN+SOC) used 80 vCPU-seconds.", "A calculation may also rest on runs that weren't added for it."]}}